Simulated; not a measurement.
{"formula": "Ca2Au3", "space_group": "Immm", "property": "orbital make-up of the electronic states", "method": {"name": "r²SCAN, with Löwdin's projections of the states", "program": "our DFT code", "known_error": "In our tests on 61 crystals, our DFT code and VASP agreed within 0.05 eV on a centre and 1 point on a share nine times in ten, but another choice of orbitals often changes a share by 10 to 60% of itself, and typically moves a centre by 0.1 eV, or by 0.3 for an early metal's d and 0.7 for a metal's p."}, "notes": ["Our DFT code projects the states on free atoms' orbitals, made orthogonal by Löwdin's method, and our own script averages over energy, so counts and shares are approximate.", "A shell's centre is the mean energy of the middle 80% of its filled states, over all its element's atoms, and its marks are the means around their 10% and 90% points. Its count includes its share of the bonds, so a formally empty shell has one too.", "Energies are from the Fermi level, and states are counted down to −12 eV. A shell may have gaps between its marks, so its centre is a mean and needn't be a level. Weight in a distant band can pull a mark far out, and the centre too.", "Densities of states are of both spins, and are converged to about 5%, except beside narrow peaks and in dips. Those at the Fermi level are averaged over about 0.1 eV, so beside a steep edge they take in its tail.", "The empty d shell of Ca is projected on for the shares, and not for the counts.", "The d shell of Ca is wide enough to take in part of the neighbours' states, so its weight at the Fermi level can be too high.", "These states are calculated without spin–orbit coupling, which would split Au 5d."], "caution": "Some of these results are doubtful; see the notes after them.", "values": {"filled_shells": {"Au 5d": {"electrons_per_atom": 9.8, "centre_eV": -4.66, "lower_mark_eV": -5.8, "upper_mark_eV": -3.4}}, "states_at_the_fermi_level_per_eV_per_atom": 0.38, "mean_states_per_eV_per_atom_in_ranges_from_the_fermi_level": {"−1.5 to 0 eV": 0.32, "−0.3 to 0 eV": 0.4, "0 to 0.3 eV": 0.32, "0 to 1.5 eV": 0.46}, "shares_at_the_fermi_level_percent": {"Ca 3d": 40, "Au 5d": 7, "the rest": 52}, "states_at_the_fermi_level_per_eV_per_atom_of_its_element": {"Ca 3d": 0.38, "Au 5d": 0.047}}, "structure": {"cell": {"a": 4.223, "b": 6.626, "c": 8.258}, "sites": [["Ca", "4i", 0, 0, 0.2842], ["Au", "2b", 0, 0.5, 0.5], ["Au", "4g", 0, 0.2905, 0]], "relaxed_in": "r²SCAN", "starting_structure": "a calculated one from the Alexandria database"}, "ground_state": {"method": "r²SCAN", "program": "our DFT code", "energy_above_hull_meV_per_atom": 12, "magnetic_order": "none"}, "notes_on_the_results": {"notes": ["Within 1.5 eV of the Fermi level the density of states, per eV and atom and averaged over about 0.1 eV, is highest (0.72) at the upper end of that range. Within 1.5 eV of the Fermi level it is lowest (0.23) at the lower end of that range.", "The rest of the states lies in shells that aren't named, such as most elements' outer s, or in no orbital, as between the atoms. At the Fermi level it is so large that the named shells are a poor description. Most metals' empty p shells aren't projected on, so their neighbours' counts and shares take in part of that weight."]}, "run_times": {"this_property": ["Our DFT code, r²SCAN single point with density of states, 2 runs (5 atoms, 10×10×10 k-mesh, 18×18×18 k-mesh for the density of states): 28 s each on 16 vCPUs (AMD EPYC).", "Of these, the runs added for the analysis of the shells (methods run: r²SCAN) used 7.5 vCPU-minutes.", "Of these, the runs added for the analysis of the Fermi level (methods run: r²SCAN) used 7.5 vCPU-minutes.", "A calculation may also rest on runs that weren't added for it."]}}